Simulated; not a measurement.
{"formula": "HfAsH", "space_group": "P-6m2", "property": "orbital make-up of the electronic states", "method": {"name": "r²SCAN, with Löwdin's projections of the states", "program": "our DFT code", "known_error": "In our tests on 61 crystals, our DFT code and VASP agreed within 0.05 eV on a centre and 1 point on a share nine times in ten, but another choice of orbitals often changes a share by 10 to 60% of itself, and typically moves a centre by 0.1 eV, or by 0.3 for an early metal's d and 0.7 for a metal's p."}, "notes": ["Our DFT code projects the states on free atoms' orbitals, made orthogonal by Löwdin's method, and our own script averages over energy, so counts and shares are approximate.", "A shell's centre is the mean energy of the middle 80% of its filled states, over all its element's atoms, and its marks are the means around their 10% and 90% points. Its count includes its share of the bonds, so a formally empty shell has one too.", "Energies are from the valence-band top, and states are counted down to −12 eV, or −17 for Hf 5d, As 4s and As 4p. A shell may have gaps between its marks, so its centre is a mean and needn't be a level. Weight in a distant band can pull a mark far out, and the centre too.", "The shares of the highest filled and the lowest empty state are means over any states that are degenerate with them. Those within 0.3 eV can differ, since a flatter band nearby can outweigh that state.", "The rest of the states lies in shells that aren't named, such as most elements' outer s, or in no orbital, as between the atoms. Most metals' empty p shells aren't projected on, so their neighbours' counts and shares take in part of that weight.", "These states are calculated without spin–orbit coupling, which would split Hf 5d, and could mix or swap the make-up of the band edges."], "caution": "Some of these results are doubtful; see the notes after them.", "structure": {"cell": {"a": 3.599, "c": 3.605}, "sites": [["Hf", "1a", 0, 0, 0], ["As", "1d", "1/3", "2/3", 0.5], ["H", "1e", "2/3", "1/3", 0]], "relaxed_in": "r²SCAN", "starting_structure": "a calculated one from the Open Quantum Materials Database"}, "values": {"filled_shells": {"Hf 5d": {"electrons_per_atom": 3.0, "centre_eV": -3.98, "lower_mark_eV": null, "upper_mark_eV": -1.7}, "As 4s": {"electrons_per_atom": 1.5, "centre_eV": -11.61, "lower_mark_eV": -12.8, "upper_mark_eV": -8.9}, "As 4p": {"electrons_per_atom": 3.7, "centre_eV": -3.36, "lower_mark_eV": -6.4, "upper_mark_eV": -1.5}, "H 1s": {"electrons_per_atom": 1.1, "centre_eV": -5.9, "lower_mark_eV": -7.5, "upper_mark_eV": -3.1}}, "shares_within_0.3_eV_of_the_valence_band_top_percent": {"As 4p": 46, "H 1s": 34, "Hf 5d": 17, "the rest": 3}, "shares_within_0.3_eV_of_the_conduction_band_bottom_percent": {"Hf 5d": 97, "As 4p": 1, "the rest": 2}, "shares_of_the_highest_filled_state_percent": {"As 4p": 48, "H 1s": 40, "Hf 5d": 9, "the rest": 3}, "shares_of_the_lowest_empty_state_percent": {"Hf 5d": 98, "the rest": 2}}, "ground_state": {"method": "r²SCAN", "program": "our DFT code", "energy_above_hull_meV_per_atom": 0, "magnetic_order": "none"}, "notes_on_the_results": {"notes": ["Part of Hf 5d lies far down, among the s bands, which pull its lower mark down to −9.2 eV, so that isn't given as a value.", "At the valence-band top the band is so light that few k-points lie near it, so the shares within 0.3 eV of it may be off by 10 points.", "The remaining notes are on the crystal's structure and ground state.", "In r²SCAN, a gap as narrow as this crystal's is often half the real one, or less."]}, "run_times": {"this_property": ["Our DFT code, r²SCAN single point with density of states (3 atoms, 1,210 k-points, 4,860-point k-mesh for the density of states): 25 s on 4 vCPUs (Intel Xeon)."]}}